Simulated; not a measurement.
{"formula": "NaTlO2", "space_group": "R-3m", "property": "orbital make-up of the electronic states", "method": {"name": "r²SCAN, with Löwdin's projections of the states", "program": "our DFT code", "known_error": "In our tests on 61 crystals, our DFT code and VASP agreed within 0.05 eV on a centre and 1 point on a share nine times in ten, but another choice of orbitals often changes a share by 10 to 60% of itself, and typically moves a centre by 0.1 eV, or by 0.3 for an early metal's d and 0.7 for a metal's p."}, "notes": ["Our DFT code projects the states on free atoms' orbitals, made orthogonal by Löwdin's method, and our own script averages over energy, so counts and shares are approximate.", "A shell's centre is the mean energy of the middle 80% of its filled states, over all its element's atoms, and its marks are the means around their 10% and 90% points. Its count includes its share of the bonds, so a formally empty shell has one too.", "What a shell has below the lowest energy that is counted, as in the 2s bands of N, O and F, is left out, so its count can be short.", "Energies are from the valence-band top, and states are counted down to −12 eV, or −17 for Tl 6s. A shell may have gaps between its marks, so its centre is a mean and needn't be a level. Weight in a distant band can pull a mark far out, and the centre too.", "The shares of the highest filled and the lowest empty state are means over any states that are degenerate with them. Those within 0.3 eV can differ, since a flatter band nearby can outweigh that state.", "These states are calculated without spin–orbit coupling, which would split Tl 6p."], "caution": "Some of these results are doubtful; see the notes after them.", "structure": {"cell": {"a": 3.366, "c": 16.42}, "sites": [["Na", "3a", 0, 0, 0], ["Tl", "3b", 0, 0, 0.5], ["O", "6c", 0, 0, 0.242]], "relaxed_in": "r²SCAN", "starting_structure": "a calculated one from the Materials Project"}, "values": {"filled_shells": {"Tl 6s": {"electrons_per_atom": 0.8, "centre_eV": -4.89, "lower_mark_eV": -5.0, "upper_mark_eV": -4.5}, "Tl 6p": {"electrons_per_atom": 0.8, "centre_eV": -2.5, "lower_mark_eV": -4.9, "upper_mark_eV": -1.3}, "O 2p": {"electrons_per_atom": 5.0, "centre_eV": -1.58, "lower_mark_eV": -4.5, "upper_mark_eV": -0.3}}, "shares_within_0.3_eV_of_the_valence_band_top_percent": {"O 2p": 93, "the rest": 7}, "shares_within_0.3_eV_of_the_conduction_band_bottom_percent": {"O 2p": 33, "Tl 6s": 19, "Tl 6p": 1, "the rest": 48}, "shares_of_the_highest_filled_state_percent": {"O 2p": 93, "the rest": 7}, "shares_of_the_lowest_empty_state_percent": {"O 2p": 27, "Tl 6s": 19, "the rest": 54}}, "ground_state": {"method": "r²SCAN", "program": "our DFT code", "energy_above_hull_meV_per_atom": 0, "magnetic_order": "none"}, "notes_on_the_results": {"notes": ["The rest of the states lies in shells that aren't named, such as most elements' outer s, or in no orbital, as between the atoms. At the conduction-band bottom it is so large that the named shells are a poor description. Most metals' empty p shells aren't projected on, so their neighbours' counts and shares take in part of that weight.", "The remaining notes are on the crystal's structure and ground state.", "At its size, the gap in r²SCAN is typically 20 to 40% too narrow, by our tests, and can be under half the real one."]}, "run_times": {"this_property": ["Our DFT code, r²SCAN single point with density of states (4 atoms, 9×9×9 k-mesh, 19×19×19 k-mesh for the density of states): 12 s on 4 vCPUs (AMD EPYC)."]}}